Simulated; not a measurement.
{"formula": "Ba4AuI2Br", "space_group": "P2/m", "property": "band gap", "method": {"name": "HSE06, without phonons or spin–orbit coupling", "program": "dft", "known_error": "In our tests HSE06 left no gap in two magnets that are measured to have one of about 1 eV or more."}, "notes": ["The calculation keeps the crystal's symmetry, so it could miss a gap that needs orbitals or charges to order, or atoms to pair.", "The remaining notes are on the crystal's structure and ground state.", "Without a U, r²SCAN+rVV10 can turn an insulating oxide or halide with moments into a metal.", "r²SCAN+rVV10 can give a metal moments that are too large, or that the real one lacks, and can choose the wrong order."], "values": {"band_gap_eV": 0.0, "sizes_of_the_largest_moments_within_atomic_spheres_μB": {"Au": 0.13}}, "structure": {"cell": {"a": 8.333, "b": 4.682, "c": 8.698, "beta": 107.68}, "sites": [["Ba", "2m", 0.246, 0, 0.7747], ["Ba", "2n", 0.226, 0.5, 0.216], ["Au", "1a", 0, 0, 0], ["I", "1f", 0, 0.5, 0.5], ["I", "1g", 0.5, 0, 0.5], ["Br", "1e", 0.5, 0.5, 0]], "relaxed_in": "r²SCAN+rVV10", "starting_structure": "a calculated one from the Alexandria database"}, "ground_state": {"method": "r²SCAN+rVV10", "program": "dft", "energy_above_hull_meV_per_atom": 28, "band_gap_eV": 0.0, "band_gap_with_spin_orbit_eV": 0.0, "magnetic_order": "antiferromagnetic"}, "run_times": {"this_property": ["HSE06 single point with band energies (16 atoms, 24 k-points, bands at 10 k-points, spin-polarised): 73 s on 32 vCPUs (Intel Xeon)."]}}